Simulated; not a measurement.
{"stack_from_the_bottom_up": "Rh(111) | about 3 F atoms per nm² | Rh(111)", "subject": "The electrical resistance and the adhesion of a join that holds foreign atoms, such as an etch, a precursor or the air leaves, as at the floor of a via in a chip's wiring.", "series": ["Conductors on both sides of about 3 F atoms per nm² (what changes is the conductor)", "F between two crystals of Rh(111) (what changes is its amount)", "About 3 foreign atoms per nm² between two crystals of Rh(111) (what changes is their element)"], "method": {"structure": "Plane-wave PAW r²SCAN in our DFT code, at 0 K, with a smooth cutoff centred on 570 eV and no spin–orbit coupling. The slab has 91 atoms and 56 Å², with vacuum beyond it and a dipole correction. Its crystals share one plane lattice, at which each bulk was relaxed along the normal. Each lead's outer planes keep that bulk's spacing, and the upper ones move as one block. The rest was relaxed with 16 k-points in the plane and 0.2 eV of Gaussian smearing, without spin.", "search": "The learned potentials PET-MAD-XS and PET-MAD proposed forms, in 945 relaxations and short anneals. Those varied each crystal's translation and twin, the foreign atoms' places, and the number of each lead's atoms at its face (by whole formula units), which come from or go to its bulk. 4 of 4 independent searches ended within 0.01 J/m² of PET-MAD's lowest. r²SCAN relaxed 14 forms, and the lowest that kept both leads' crystals whole is given. The faces, their orientation and the repeat were chosen, and the foreign atoms were kept at the join and from forming a gas's molecules, so their loss wasn't tried.", "resistance": "Landauer transmission at zero bias between two semi-infinite perfect crystals, from plane-wave PAW DFT in our DFT code, in r²SCAN, PBEsol and LDA, all on one structure. The junction's potential comes from a slab of 181 atoms, with about 15 Å or more of each crystal, k-points that span 38 Å or more, a Gaussian smearing of 0.1 eV and no search for lower electronic states. Each crystal's potential comes from a bulk run of its own. The plane waves fade out smoothly around 570 eV in r²SCAN, 510 eV in PBEsol and 570 eV in LDA. The conductance per area, G, is averaged over the electrons' energies at 300 K, with the atoms at rest, and is summed over 100 inequivalent k-points in r²SCAN, on a fixed mesh of 14×14. With G₁ and G₂ the perfect crystals' ballistic conductances, the specific resistance is 1/G − (1/G₁ + 1/G₂)/2, a formula that takes the arriving electrons' directions to be randomised. G is both spins' sum, as if they mixed freely in the crystals. 1 fΩ m² is 10⁻¹⁵ Ω m².", "adhesion": "The work of separation is the least that was found for a cut at the join, with the foreign atoms free to take any place on either face, so a fast crack may need more. The leads' atoms only relax after each such move, though that can rebuild a face. None comes from or goes to the bulk on parting, so the faces keep any vacancies of the join. The potentials relaxed 694 partings, and r²SCAN their best 6. Those came from two independent searches, whose works agreed within 0.01 J/m². They tried other places for the foreign atoms only in cuts that ran among them or within about a plane of the nearest, though then from any depth, and only relaxed the other cuts. Each half keeps the stack's plane lattice, and was shaken and relaxed by r²SCAN, with no other search for reconstructions. The energies are single points with 28 k-points and 0.15 eV of smearing, extrapolated to none, each with a search for lower electronic states, which tries other magnetic orders in r²SCAN only. PBEsol and RPBE use r²SCAN's structures, scaled evenly to their own mean volume of the two leads."}, "checks_and_errors": {"resistance": "This method missed its lab check. On sharp joins of 27 pairs of elemental metals, the main method differed from the resistances measured in cold, mostly sputtered multilayers by a factor of 1.8 on average, with 16 too high, and several off by over threefold. A magnet counted by a quarter of the sum of its two spins' resistances. Without the 4 pairs that mix most in those samples the mean factor was 1.6. Where two pairs' measurements differ by over 75%, it ordered them rightly 83% of the time. Through a layer of h-BN it was many orders of magnitude under the one measurement, whose transferred sheet may not have been in clean contact. We found no usable measurement for a conducting liner, a residue or a compound's join. As a second code, SIESTA with TBtrans repeated 88 of our smaller junctions in PBEsol, on the same structures and by the same formula. Of those, 53 had a liner or residue, and 81 were drawn at random. It gave no result on 2 more. It hadn't finished 2 more. Our DFT code's whole resistance differed from SIESTA's by a median 1.9%, and by at most 17%.", "adhesion": "Works of adhesion missed our lab check, on 12 similar pairs, nearly all with Cu. Clean cells at 0 K differed from the measurements, most of which were made hot, by 99% of their size on average (10 too high).", "our_tests_of_these_stacks": "In 12 stacks, longer leads with refined k-points moved the resistance by under 4%, but by 9% through graphene. In eight, denser k-points moved the work by under 1%. The structure is far less sure. Nearly tied forms have differed twofold in resistance. In ten such joins a repeat of 1.6 to 2 times the area, with nearly the same amount, changed the resistance by a median 11% and by up to 33%. It changed the work by a median 11% and by up to 43%, except that the weakest join's doubled. Those changes include any misses of the searches. In 12 drawn at random, a search of twice the effort from another seed ended over 0.01 J/m² lower twice and higher twice, by up to 0.09 J/m² (about 4% of a typical work). ", "limits": "A join with foreign atoms is in the lowest form that was found with the conductors' faces free to rearrange, and not as a process would leave it. Leads of one conductor are aligned or twinned, so their clean join has no ordinary grain boundary and little or no resistance, whereas two conductors' has its own. The repeat is too small for wide islands. Semilocal functionals can make an oxide or a halide conduct too well."}, "layers_in_r²SCAN": {"lower Rh": {"crystal": "fcc", "surface_cells": 9, "principal_strains_in_the_plane_percent": [0.0, 0.0], "strain_along_the_normal_percent": 0.0}, "F": {"atoms": {"F": 2}, "atoms_per_nm2": 3.6, "range_of_their_heights_A": 0.78}, "upper Rh": {"crystal": "fcc", "surface_cells": 9, "principal_strains_in_the_plane_percent": [0.0, 0.0], "strain_along_the_normal_percent": 0.0, "least_angle_between_its_closest_rows_and_those_of_the_crystal_below_deg": 0, "orientation": "the lower lead's"}, "the_conductor's_atoms_at_the_join_beyond_two_perfect_faces": -1}, "resistance": {"by_method": {"r²SCAN": {"specific_resistance_fOhm_m2": 0.17, "conductance_per_fOhm_m2": 1.587, "perfect_crystal's_ballistic_conductance_per_fOhm_m2": 2.17, "percent_of_channels_reflected": 26.9, "specific_resistance_by_spin_fOhm_m2": {"up": 0.332, "down": 0.345}, "change_in_the_resistance_on_every_other_k_point_percent": 3.4}, "PBEsol": {"specific_resistance_fOhm_m2": 0.167, "conductance_per_fOhm_m2": 1.591, "perfect_crystal's_ballistic_conductance_per_fOhm_m2": 2.17, "percent_of_channels_reflected": 26.6, "specific_resistance_by_spin_fOhm_m2": {"up": 0.338, "down": 0.338}, "change_in_the_resistance_on_every_other_k_point_percent": 0.1}, "LDA": {"specific_resistance_fOhm_m2": 0.166, "conductance_per_fOhm_m2": 1.595, "perfect_crystal's_ballistic_conductance_per_fOhm_m2": 2.17, "percent_of_channels_reflected": 26.5, "specific_resistance_by_spin_fOhm_m2": {"up": 0.335, "down": 0.335}, "change_in_the_resistance_on_every_other_k_point_percent": 0.5}}, "range_across_methods_as_percent_of_their_mean": 2.2, "what_it_adds_to_a_via_of_10_by_10_nm_in_r²SCAN_ohm": 1.7, "spin": "r²SCAN's resistance is with spin, and with moments of up to 0.3 μB at or near the join. Without spin the same structure has 0.171 fΩ m² (within 1%). PBEsol and LDA lost those moments, which may be an artefact of r²SCAN, so the value without spin is the one to compare across methods.", "r²SCAN_without_spin": {"specific_resistance_fOhm_m2": 0.171, "conductance_per_fOhm_m2": 1.584, "perfect_crystal's_ballistic_conductance_per_fOhm_m2": 2.17, "percent_of_channels_reflected": 27.1, "change_in_the_resistance_on_every_other_k_point_percent": 3.0}}, "adhesion": {"the weakest cut": {"work_of_separation_J_m2": {"r²SCAN": 2.95, "PBEsol": 3.23, "RPBE": 2.1}, "F_atoms_on_each_half": {"lower": 0, "upper": 2}, "outer_layers_of_each_relaxed_half_ending_at_its_face": {"lower": "9 Rh / 9 Rh", "upper": "9 Rh / 8 Rh / 2 F"}, "work_functions_of_the_parted_faces_in_r²SCAN_eV": {"lower half": 5.14, "upper half": 5.75}}}, "other_low_forms": [{"upper_lead's_orientation": "turned by 180° about the normal from the given form's", "r²SCAN_energy_over_the_given_form_J_m2": 0.077, "the_conductor's_atoms_at_the_join_beyond_two_perfect_faces": -2, "r²SCAN_specific_resistance_fOhm_m2": 0.276, "spin": "Unlike the given form's, its transmission has no moments."}, {"upper_lead's_orientation": "turned by 180° about the normal from the given form's", "r²SCAN_energy_over_the_given_form_J_m2": 0.093, "r²SCAN_specific_resistance_fOhm_m2": 0.23}], "with_copper_for_comparison": {"Cu(111) | about 3 F atoms per nm² | Cu(111)": {"specific_resistance_fOhm_m2": {"r²SCAN": 0.25, "PBEsol": 0.247, "LAK": 0.255}, "work_of_separation_J_m2": {"r²SCAN": 2.35, "PBEsol": 2.46, "RPBE": 1.5}, "notes": ["On parting, 1 Cu of the leads moved by over 1 Å (up to 2.6), and the work includes whatever that rebuilding gains."]}}, "bonds_and_charges_in_r²SCAN": {"F": {"its_atoms": {"F": {"atoms": 2, "mean_bader_charge_e": -0.64, "mean_hirshfeld_moment_muB": 0.0}}, "their_neighbours": {"F-F": {"shortest_A": 2.08}, "F-Rh": {"shortest_A": 2.07, "within_2.39_A": {"for_each_atom": 3.0, "mean_A": 2.08}}}, "the_leads'_atoms_within_its_range_of_heights": {"Rh": {"atoms": 8, "mean_bader_charge_e": 0.1, "mean_hirshfeld_moment_muB": -0.07}}, "the_leads'_atoms_that_it_touches_beyond_that_range": {"Rh": {"atoms": 2, "mean_bader_charge_e": 0.16, "mean_hirshfeld_moment_muB": 0.02}}}, "the leads' deeper relaxed planes": {"lower Rh": {"Rh": {"atoms": 18, "mean_bader_charge_e": 0.0, "mean_hirshfeld_moment_muB": -0.05}}, "upper Rh": {"Rh": {"atoms": 17, "mean_bader_charge_e": 0.01, "mean_hirshfeld_moment_muB": 0.06}}}, "net_bader_charge_e_per_nm2": {"F": -2.3}}, "notes": ["From the bottom up, the repeat's layers of atoms around the F are 9 Rh / 9 Rh / 8 Rh + 2 F (over 0.8 Å) / 9 Rh / 9 Rh, with 2.2, 2.3, 2.3 and 2.2 Å between their mean heights. The plane there that the fewest bonds between the leads' atoms cross has 84% as many as in the lower crystal, counting a bond as fading from 2.77 to 3.09 Å.", "In PBEsol and LDA: some or all of the moments that the run started with faded.", "The largest moment between the leads is 0.3 μB in r²SCAN, 0.0 μB in PBEsol and 0.0 μB in LDA.", "r²SCAN found moments of up to 0.4 μB in the stack, 0.4 μB in the lower half and 0.7 μB in the upper half, counting the slab's far faces. The other methods' single points lost them, so those moments may be an artefact of r²SCAN."], "structure": {"about": "The relaxed slab. Its first 18 atoms and its next 18 are perfect crystal, which the lower and the upper lead continue.", "cell_A": [[8.0627, 0.0, 0.0], [-4.0313, 6.9825, 0.0], [0.0, 0.0, 33.0]], "atoms_A": [["Rh", 2.688, 3.103, 8.694], ["Rh", 1.344, 5.431, 8.694], ["Rh", 4.031, 0.776, 8.694], ["Rh", 5.375, 3.103, 8.694], ["Rh", 4.031, 5.431, 8.694], ["Rh", 6.719, 0.776, 8.694], ["Rh", 0.0, 3.103, 8.694], ["Rh", -1.344, 5.431, 8.694], ["Rh", 1.344, 0.776, 8.694], ["Rh", 1.344, 3.879, 6.5], ["Rh", 0.0, 6.207, 6.5], ["Rh", 2.688, 1.552, 6.5], ["Rh", 4.031, 3.879, 6.5], ["Rh", 2.688, 6.207, 6.5], ["Rh", 5.375, 1.552, 6.5], ["Rh", -1.344, 3.879, 6.5], ["Rh", -2.688, 6.207, 6.5], ["Rh", 0.0, 1.552, 6.5], ["Rh", 8.012, 0.036, 24.137], ["Rh", 6.668, 2.363, 24.137], ["Rh", 5.325, 4.691, 24.137], ["Rh", 2.637, 0.036, 24.137], ["Rh", 1.293, 2.363, 24.137], ["Rh", -0.051, 4.691, 24.137], ["Rh", 5.325, 0.036, 24.137], ["Rh", 3.981, 2.363, 24.137], ["Rh", 2.637, 4.691, 24.137], ["Rh", -2.738, 6.242, 26.332], ["Rh", -0.051, 1.587, 26.332], ["Rh", -1.394, 3.915, 26.332], ["Rh", -0.051, 6.242, 26.332], ["Rh", 2.637, 1.587, 26.332], ["Rh", 1.293, 3.915, 26.332], ["Rh", 2.637, 6.242, 26.332], ["Rh", 5.325, 1.587, 26.332], ["Rh", 3.981, 3.915, 26.332], ["Rh", 6.722, 0.772, 15.297], ["Rh", 5.361, 3.113, 15.285], ["Rh", 4.054, 5.448, 15.24], ["Rh", 1.339, 0.78, 15.294], ["Rh", 0.007, 3.105, 15.297], ["Rh", -1.341, 5.441, 15.275], ["Rh", 4.025, 0.768, 15.275], ["Rh", 2.686, 3.077, 15.241], ["Rh", 1.354, 5.426, 15.115], ["Rh", 5.378, 1.555, 13.083], ["Rh", 4.033, 3.879, 13.076], ["Rh", 2.707, 6.22, 13.052], ["Rh", 0.001, 1.552, 13.082], ["Rh", -1.343, 3.876, 13.083], ["Rh", -2.677, 6.209, 13.065], ["Rh", 2.692, 1.542, 13.065], ["Rh", 1.344, 3.856, 13.052], ["Rh", 0.006, 6.204, 13.078], ["Rh", 4.034, 2.329, 10.865], ["Rh", 2.687, 4.656, 10.862], ["Rh", 5.374, 0.003, 10.863], ["Rh", -1.345, 2.329, 10.872], ["Rh", -2.687, 4.653, 10.865], ["Rh", 0.0, 0.0, 10.865], ["Rh", 1.344, 2.327, 10.864], ["Rh", -0.002, 4.655, 10.863], ["Rh", 2.681, 0.003, 10.877], ["Rh", 4.017, 2.232, 17.471], ["Rh", 5.338, 0.139, 17.565], ["Rh", 6.7, 2.345, 17.521], ["Rh", -2.608, 4.723, 17.472], ["Rh", -0.009, 0.05, 17.515], ["Rh", 1.3, 2.319, 17.515], ["Rh", -0.133, 4.625, 17.565], ["Rh", 2.654, 0.024, 17.51], ["Rh", 5.332, 1.595, 19.756], ["Rh", 3.968, 3.922, 19.899], ["Rh", 2.638, 6.27, 19.787], ["Rh", -0.045, 1.583, 19.737], ["Rh", -1.397, 3.905, 19.756], ["Rh", -2.746, 6.242, 19.732], ["Rh", 2.634, 1.592, 19.733], ["Rh", 1.268, 3.899, 19.788], ["Rh", -0.039, 6.235, 19.746], ["Rh", 6.663, 0.821, 21.976], ["Rh", 5.315, 3.144, 21.957], ["Rh", 3.98, 5.487, 21.983], ["Rh", 1.292, 0.812, 21.96], ["Rh", -0.061, 3.138, 21.976], ["Rh", -1.394, 5.47, 21.958], ["Rh", 3.978, 0.809, 21.959], ["Rh", 2.62, 3.129, 21.983], ["Rh", 1.289, 5.468, 21.963], ["F", 1.82, 5.161, 17.119], ["F", 3.489, 4.196, 17.9]]}, "run_times": ["r²SCAN relaxation of a bulk crystal, in our DFT code (1 atoms): 7 s on 8 vCPUs (AMD EPYC).", "r²SCAN relaxation of the bulk crystals on their common plane lattice, in our DFT code (1 atoms): 12 s on 16 vCPUs (AMD EPYC).", "search for the stack's forms with the learned potentials PET-MAD-XS and PET-MAD, 4 runs (91 atoms): 784 to 997 s each on 16 vCPUs (AMD EPYC).", "r²SCAN relaxation of the stack, in our DFT code, 14 runs (88 to 91 atoms): 359 to 5,395 s each on 16 vCPUs (AMD EPYC, Intel Xeon).", "r²SCAN single point of a strained bulk crystal, in our DFT code (1 atoms): 9 s on 16 vCPUs (Intel Xeon).", "r²SCAN single point, in our DFT code, 6 runs (45 to 91 atoms): 1,703 to 5,286 s each on 16 vCPUs (AMD EPYC, Intel Xeon, Intel Xeon 6975P-C).", "search for the weakest cut with the learned potentials PET-MAD-XS and PET-MAD, 2 runs (91 atoms): 147 to 149 s each on 16 vCPUs (AMD EPYC).", "r²SCAN relaxation of one of the parted halves, in our DFT code, 13 runs (36 to 55 atoms): 68 to 370 s each on 16 vCPUs (AMD EPYC, Intel Xeon, Intel Xeon 6975P-C, Intel Xeon Platinum 8259CL).", "PBEsol relaxation of a bulk crystal, in our DFT code (1 atoms): 8 s on 16 vCPUs (AMD EPYC).", "PBEsol single point, in our DFT code, 2 runs (45 to 46 atoms): 176 to 280 s each on 16 vCPUs (AMD EPYC, Intel Xeon 6975P-C).", "RPBE relaxation of a bulk crystal, in our DFT code (1 atoms): 7 s on 16 vCPUs (AMD EPYC).", "RPBE single point, in our DFT code, 2 runs (45 to 46 atoms): 627 to 1,056 s each on 16 vCPUs (AMD EPYC 9755, Intel Xeon).", "PBEsol single point, in our DFT code (91 atoms): 555 s on 32 vCPUs (AMD EPYC 9755).", "RPBE single point, in our DFT code (91 atoms): 42 s on one H100.", "r²SCAN transmission in our DFT code, 5 runs (180 to 181 atoms): 106 to 452 s each on one H100.", "PBEsol transmission in our DFT code (181 atoms): 213 s on one H100.", "LDA transmission in our DFT code (181 atoms): 220 s on one H100."]}